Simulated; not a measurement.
{"formula": "CaEu2IrO6", "space_group": "P2_1/c", "property": "magnetic ground state among collinear orders", "method": {"name": "r²SCAN", "program": "dft", "known_error": "On compounds whose moments are Eu's in our tests, it told rightly whether a magnet has a net moment or is an antiferromagnet in 40 of 65, gave a net moment to 25 of the 51 antiferromagnets, and gave moments to all 6 that have no magnetic order. Its competing phases and elements may have used any of our builds. Put on one zero, their energies agreed within 0.13 meV per atom in nine of ten, but about one magnetic run in fifty ended in another state."}, "notes": ["The moments are spins alone, and a site's is that within a sphere whose radius is about 0.4 of its atom's shortest bond. That holds only a third to three quarters of a 4d or 5d ion's spin.", "A label such as O1 counts that element's sites, in the structure's order.", "The values with spin–orbit coupling rest on a further run, with no atom moved and the spins started along c. All the others leave it out.", "The polarisation is averaged over about 0.1 eV.", "r²SCAN can make the volume of a compound of divalent Eu 5% too small. It also binds trivalent Eu too weakly, by about 0.6 eV for each Eu atom beyond its usual error, in our test against measurement.", "The magnetic orders were compared without spin–orbit coupling, which is strong on Ir, and can change which is lowest.", "r²SCAN can give a metal moments that are too large, or that the real one lacks, and can choose the wrong order."], "caution": "Some of these results are doubtful; see the notes after them.", "values": {"magnetic_order": "ferrimagnetic", "kind_of_order_is_decided_in_this_method": true, "net_moment_μB_per_formula_unit": 11.0, "magnetisation_T": 0.97, "site_moments_μB": {"Eu": 6.24, "Ir": -0.76, "O1": -0.11, "O2": -0.16, "O3": -0.14}, "spin_polarisation_at_fermi_level_percent": 100, "whole_band_gap_of_the_insulating_spin_eV": 3.4, "with_spin_orbit": {"sizes_of_spin_moments_μB": {"Eu": 6.2, "Ir": 0.66, "O": 0.12}, "net_spin_moment_μB_per_formula_unit": 11.17}, "without_it_on_the_same_k_points": {"sizes_of_spin_moments_μB": {"Eu": 6.24, "Ir": 0.76, "O": 0.13}, "net_spin_moment_μB_per_formula_unit": 11.0}, "list_of_orders": [{"order": "the ground state's order (spins opposed in none of the Ir–Ir pairs at 5.59 Å, none at 5.70 Å, none of the Eu–Eu pairs at 3.93 Å and all of the Eu–Ir pairs at 3.26 Å)", "energy_meV_per_magnetic_atom": -65}, {"order": "spins opposed in all of the Ir–Ir pairs at 5.59 Å, none at 5.70 Å, none of the Eu–Eu pairs at 3.93 Å and all of the Eu–Ir pairs at 3.26 Å", "energy_meV_per_magnetic_atom": -54}, {"order": "spins opposed in none of the Ir–Ir pairs at 5.59 Å, none at 5.70 Å, half of the Eu–Eu pairs at 3.93 Å and 3/4 of the Eu–Ir pairs at 3.26 Å", "energy_meV_per_magnetic_atom": -46}, {"order": "parallel spins", "energy_meV_per_magnetic_atom": 0}]}, "structure": {"cell": {"a": 5.585, "b": 5.862, "c": 9.744, "beta": 124.24}, "sites": [["Ca", "2a", 0, 0, 0], ["Eu", "4e", 0.2712, 0.0644, 0.7513], ["Ir", "2d", 0.5, 0, 0.5], ["O", "4e", 0.1529, 0.0461, 0.2687], ["O", "4e", 0.2687, 0.681, 0.0556], ["O", "4e", 0.3929, 0.2164, 0.0654]], "relaxed_in": "r²SCAN", "starting_structure": "a guess, made by putting other elements into another crystal's structure, and relaxing or resizing it with learned potentials"}, "ground_state": {"method": "r²SCAN", "program": "dft", "energy_above_hull_meV_per_atom": 14}, "notes_on_the_results": {"notes": ["By their coarse meshes of k-points, the list's energies can be several meV off.", "Its Eu has a moment of about 6 μB, which marks it as trivalent, or nearly so. The real trivalent ion has no moment in its ground state, since its orbital moment, which is left out here, cancels its spin. r²SCAN also puts its one empty majority-spin 4f level at or just above the Fermi level, which closes any real gap or makes it far too narrow.", "Spins are opposed in all of the Eu–Ir pairs at 3.25 Å and in all at 3.36 Å.", "This is the lowest state found from 19 collinear starts. The list's distances and energies, per Eu or Ir atom, are from rougher runs with fewer k-points, on the structure relaxed from parallel spins. With the two compared states relaxed and with the full k-points, this state lies 70 meV per Eu or Ir atom below parallel spins. The list leaves out further states, from −42 up.", "It is a half-metal, with its gap in the minority spin. r²SCAN puts europium's filled 4f states too high, which often closes a gap, and then makes its magnetic order and spin polarisation unreliable. In that functional the crystal's electrons nearly fill whole bands, so the real one may well be a semiconductor."]}}